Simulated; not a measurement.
{"material": "amorphous Sn₀.₆Hf₀.₄O₁.₄₅N₀.₃₆ on GaN", "family": "amorphous insulators on GaN and silicon carbide", "design": {"channel": "GaN", "host": "Sn", "guest": "Hf", "share": 0.4, "nitrogen": 0.2}, "what": "one periodic stack of amorphous Sn₀.₆Hf₀.₄O₁.₄₅N₀.₃₆ and GaN(0001), with two interfaces", "formula": "Ga120Hf16Sn24H18N136O65", "method": "Quenched from the melt with the learned potential PET-MAD, and partly relaxed in r²SCAN with the channel's inner planes held. The barriers use this stack's line-up, HSE06 edges for the channel, and dielectric-dependent PBE0 edges for the vibrating glass. The channel is two mirrored halves, whose backs are capped with hydrogen and face each other across a gap.", "check_against_measurements": {"summary": "Barriers for holes were compared with 18 photoemission values from three groups, mostly of simple oxides on GaN. A change of insulator within one group's values was 0.63 eV off, against 1.03 eV for predicting no change, but among the metal oxides alone it was hardly better than predicting no change. Barriers for electrons failed the same check (1.6 eV off, no better than no change), and oxynitrides, the interface's own dipole and the other properties are unchecked.", "properties": {"barrier for holes": {"bar": "missed, with an error in a change of 0.63 eV, where 0.5 was allowed and predicting no change gives 1.03", "least_change_taken_as_resolved": "0.65 eV"}}, "failed": {"barrier for electrons": "an error in a change of 1.63 eV, against a bar of 0.50 and 1.60 for predicting no change"}}, "caveats": ["By our own rule, a cell is partly crystallised if its cations' strongest Bragg peak is over half a perfect crystal's. Glassy ones have 0.15 to 0.4 of it, and some lie between.", "The hybrid's gaps of these glasses can miss those of real films by about 2 eV either way. Silica's is 9.9 eV against a measured 8.9 (Afanas'ev and Stesmans, 2000), and MgO's barriers on GaN are 2.3 eV for holes and 0.1 for electrons, against a measured 1.2 and 2.8 (Supardan and colleagues, 2019)."], "caution": "Some of these results are doubtful; see the notes after them.", "quench_ps": 13.8, "partly_crystallised": false, "strongest_bragg_peak_of_the_cations": 0.226, "barriers_ev": {"electrons": -0.309, "holes": -0.147}, "r2scan_gap_at_one_k_point_ev": 1.077, "largest_force_left_ev_angstrom": 0.752, "structure_from_learned_potential": {"lattice_angstrom": [[9.567, 5.524, 0.0], [-9.567, 5.524, 0.0], [0.0, 0.0, 47.138]], "sites_fractional": [["Ga", 0.0021, 0.5006, 0.5921], ["Ga", 0.165, 0.8341, 0.5965], ["Ga", 0.9969, 0.9999, 0.5958], ["Ga", 0.1646, 0.3305, 0.5927], ["Ga", 0.331, 0.666, 0.5908], ["Ga", 0.332, 0.1658, 0.5961], ["Ga", 0.497, 0.4987, 0.5958], ["Ga", 0.6652, 0.8332, 0.5953], ["Ga", 0.4963, 0.9962, 0.5954], ["Ga", 0.6687, 0.3346, 0.5952], ["Ga", 0.8307, 0.6671, 0.5968], ["Ga", 0.8336, 0.1698, 0.5944], ["N", 0.1658, 0.6705, 0.5804], ["N", 0.3334, 0.0014, 0.5818], ["N", 0.1655, 0.1632, 0.5817], ["N", 0.3317, 0.4972, 0.5806], ["N", 0.5006, 0.834, 0.5808], ["N", 0.4996, 0.3315, 0.5825], ["N", 0.6635, 0.6666, 0.582], ["N", 0.8315, 0.0007, 0.582], ["N", 0.6638, 0.1652, 0.5825], ["N", 0.8333, 0.5016, 0.5815], ["N", 0.997, 0.8338, 0.5828], ["N", 0.999, 0.3304, 0.5799], ["Ga", 0.1663, 0.668, 0.5393], ["Ga", 0.3333, 0.0002, 0.5405], ["Ga", 0.1667, 0.1655, 0.5401], ["Ga", 0.3338, 0.4992, 0.5394], ["Ga", 0.5012, 0.8344, 0.5396], ["Ga", 0.4997, 0.3328, 0.5406], ["Ga", 0.6664, 0.6667, 0.5406], ["Ga", 0.8333, 1.0, 0.5403], ["Ga", 0.666, 0.1664, 0.5404], ["Ga", 0.8329, 0.5006, 0.5401], ["Ga", 0.9995, 0.8331, 0.5409], ["Ga", 0.9997, 0.3325, 0.5391], ["N", 0.0, 0.5, 0.5265], ["N", 0.1667, 0.8333, 0.5265], ["N", 0.0, 0.0, 0.5265], ["N", 0.1667, 0.3333, 0.5265], ["N", 0.3333, 0.6667, 0.5265], ["N", 0.3333, 0.1667, 0.5265], ["N", 0.5, 0.5, 0.5265], ["N", 0.6667, 0.8333, 0.5265], ["N", 0.5, 0.0, 0.5265], ["N", 0.6667, 0.3333, 0.5265], ["N", 0.8333, 0.6667, 0.5265], ["N", 0.8333, 0.1667, 0.5265], ["Ga", 0.0, 0.5, 0.485], ["Ga", 0.1667, 0.8333, 0.485], ["Ga", 0.0, 0.0, 0.485], ["Ga", 0.1667, 0.3333, 0.485], ["Ga", 0.3333, 0.6667, 0.485], ["Ga", 0.3333, 0.1667, 0.485], ["Ga", 0.5, 0.5, 0.485], ["Ga", 0.6667, 0.8333, 0.485], ["Ga", 0.5, 0.0, 0.485], ["Ga", 0.6667, 0.3333, 0.485], ["Ga", 0.8333, 0.6667, 0.485], ["Ga", 0.8333, 0.1667, 0.485], ["N", 0.1667, 0.6667, 0.4714], ["N", 0.3333, 1.0, 0.4714], ["N", 0.1667, 0.1667, 0.4714], ["N", 0.3333, 0.5, 0.4714], ["N", 0.5, 0.8333, 0.4714], ["N", 0.5, 0.3333, 0.4714], ["N", 0.6667, 0.6667, 0.4714], ["N", 0.8333, 1.0, 0.4714], ["N", 0.6667, 0.1667, 0.4714], ["N", 0.8333, 0.5, 0.4714], ["N", 0.0, 0.8333, 0.4714], ["N", 1.0, 0.3333, 0.4714], ["Ga", 0.1667, 0.6667, 0.4299], ["Ga", 0.3333, 1.0, 0.4299], ["Ga", 0.1667, 0.1667, 0.4299], ["Ga", 0.3333, 0.5, 0.4299], ["Ga", 0.5, 0.8333, 0.4299], ["Ga", 0.5, 0.3333, 0.4299], ["Ga", 0.6667, 0.6667, 0.4299], ["Ga", 0.8333, 1.0, 0.4299], ["Ga", 0.6667, 0.1667, 0.4299], ["Ga", 0.8333, 0.5, 0.4299], ["Ga", 0.0, 0.8333, 0.4299], ["Ga", 1.0, 0.3333, 0.4299], ["N", 0.0, 0.5, 0.4163], ["N", 0.1667, 0.8333, 0.4163], ["N", 0.0, 0.0, 0.4163], ["N", 0.1667, 0.3333, 0.4163], ["N", 0.3333, 0.6667, 0.4163], ["N", 0.3333, 0.1667, 0.4163], ["N", 0.5, 0.5, 0.4163], ["N", 0.6667, 0.8333, 0.4163], ["N", 0.5, 0.0, 0.4163], ["N", 0.6667, 0.3333, 0.4163], ["N", 0.8333, 0.6667, 0.4163], ["N", 0.8333, 0.1667, 0.4163], ["Ga", 0.0, 0.5, 0.3748], ["Ga", 0.1667, 0.8333, 0.3748], ["Ga", 0.0, 0.0, 0.3748], ["Ga", 0.1667, 0.3333, 0.3748], ["Ga", 0.3333, 0.6667, 0.3748], ["Ga", 0.3333, 0.1667, 0.3748], ["Ga", 0.5, 0.5, 0.3748], ["Ga", 0.6667, 0.8333, 0.3748], ["Ga", 0.5, 0.0, 0.3748], ["Ga", 0.6667, 0.3333, 0.3748], ["Ga", 0.8333, 0.6667, 0.3748], ["Ga", 0.8333, 0.1667, 0.3748], ["N", 0.1667, 0.6667, 0.3613], ["N", 0.3333, 1.0, 0.3613], ["N", 0.1667, 0.1667, 0.3613], ["N", 0.3333, 0.5, 0.3613], ["N", 0.5, 0.8333, 0.3613], ["N", 0.5, 0.3333, 0.3613], ["N", 0.6667, 0.6667, 0.3613], ["N", 0.8333, 1.0, 0.3613], ["N", 0.6667, 0.1667, 0.3613], ["N", 0.8333, 0.5, 0.3613], ["N", 0.0, 0.8333, 0.3613], ["N", 1.0, 0.3333, 0.3613], ["H", 0.3333, 1.0, 0.3396], ["H", 0.1667, 0.1667, 0.3396], ["H", 0.3333, 0.5, 0.3396], ["H", 0.5, 0.8333, 0.3396], ["H", 0.6667, 0.6667, 0.3396], ["H", 0.6667, 0.1667, 0.3396], ["H", 0.8333, 0.5, 0.3396], ["H", 0.0, 0.8333, 0.3396], ["H", 1.0, 0.3333, 0.3396], ["Ga", 0.005, 0.5008, 0.0023], ["Ga", 0.1706, 0.8332, 0.0012], ["Ga", 0.0028, 0.9993, 0.0066], ["Ga", 0.1708, 0.3373, 0.9992], ["Ga", 0.3367, 0.669, 0.0003], ["Ga", 0.3422, 0.1697, 0.9983], ["Ga", 0.504, 0.4998, 0.0016], ["Ga", 0.6659, 0.83, 0.9999], ["Ga", 0.5029, 0.0009, 0.9991], ["Ga", 0.6769, 0.3343, 0.9966], ["Ga", 0.8353, 0.6702, 0.9979], ["Ga", 0.8359, 0.168, 0.0004], ["N", 0.1706, 0.6684, 0.0146], ["N", 0.3356, 0.0018, 0.0134], ["N", 0.172, 0.1679, 0.0124], ["N", 0.3375, 0.5018, 0.0142], ["N", 0.5028, 0.8343, 0.014], ["N", 0.5071, 0.3334, 0.0129], ["N", 0.6699, 0.6674, 0.0138], ["N", 0.835, 0.9991, 0.0135], ["N", 0.6694, 0.1675, 0.0137], ["N", 0.8379, 0.5053, 0.0128], ["N", 0.0038, 0.8332, 0.0141], ["N", 0.0032, 0.3315, 0.0143], ["Ga", 0.1676, 0.6669, 0.0556], ["Ga", 0.3343, 0.0007, 0.0547], ["Ga", 0.1696, 0.1688, 0.0551], ["Ga", 0.3342, 0.5008, 0.0551], ["Ga", 0.5, 0.8336, 0.0549], ["Ga", 0.5017, 0.3331, 0.0544], ["Ga", 0.6674, 0.6669, 0.055], ["Ga", 0.8318, 0.9999, 0.0556], ["Ga", 0.6664, 0.1673, 0.0546], ["Ga", 0.8328, 0.5003, 0.0544], ["Ga", 0.0001, 0.8311, 0.0558], ["Ga", 0.0005, 0.3328, 0.0553], ["N", 0.0, 0.5, 0.0687], ["N", 0.1667, 0.8333, 0.0687], ["N", 0.0, 0.0, 0.0687], ["N", 0.1667, 0.3333, 0.0687], ["N", 0.3333, 0.6667, 0.0687], ["N", 0.3333, 0.1667, 0.0687], ["N", 0.5, 0.5, 0.0687], ["N", 0.6667, 0.8333, 0.0687], ["N", 0.5, 0.0, 0.0687], ["N", 0.6667, 0.3333, 0.0687], ["N", 0.8333, 0.6667, 0.0687], ["N", 0.8333, 0.1667, 0.0687], ["Ga", 0.0, 0.5, 0.1102], ["Ga", 0.1667, 0.8333, 0.1102], ["Ga", 0.0, 0.0, 0.1102], ["Ga", 0.1667, 0.3333, 0.1102], ["Ga", 0.3333, 0.6667, 0.1102], ["Ga", 0.3333, 0.1667, 0.1102], ["Ga", 0.5, 0.5, 0.1102], ["Ga", 0.6667, 0.8333, 0.1102], ["Ga", 0.5, 0.0, 0.1102], ["Ga", 0.6667, 0.3333, 0.1102], ["Ga", 0.8333, 0.6667, 0.1102], ["Ga", 0.8333, 0.1667, 0.1102], ["N", 0.1667, 0.6667, 0.1238], ["N", 0.3333, 1.0, 0.1238], ["N", 0.1667, 0.1667, 0.1238], ["N", 0.3333, 0.5, 0.1238], ["N", 0.5, 0.8333, 0.1238], ["N", 0.5, 0.3333, 0.1238], ["N", 0.6667, 0.6667, 0.1238], ["N", 0.8333, 1.0, 0.1238], ["N", 0.6667, 0.1667, 0.1238], ["N", 0.8333, 0.5, 0.1238], ["N", 0.0, 0.8333, 0.1238], ["N", 1.0, 0.3333, 0.1238], ["Ga", 0.1667, 0.6667, 0.1653], ["Ga", 0.3333, 1.0, 0.1653], ["Ga", 0.1667, 0.1667, 0.1653], ["Ga", 0.3333, 0.5, 0.1653], ["Ga", 0.5, 0.8333, 0.1653], ["Ga", 0.5, 0.3333, 0.1653], ["Ga", 0.6667, 0.6667, 0.1653], ["Ga", 0.8333, 1.0, 0.1653], ["Ga", 0.6667, 0.1667, 0.1653], ["Ga", 0.8333, 0.5, 0.1653], ["Ga", 0.0, 0.8333, 0.1653], ["Ga", 1.0, 0.3333, 0.1653], ["N", 0.0, 0.5, 0.1789], ["N", 0.1667, 0.8333, 0.1789], ["N", 0.0, 0.0, 0.1789], ["N", 0.1667, 0.3333, 0.1789], ["N", 0.3333, 0.6667, 0.1789], ["N", 0.3333, 0.1667, 0.1789], ["N", 0.5, 0.5, 0.1789], ["N", 0.6667, 0.8333, 0.1789], ["N", 0.5, 0.0, 0.1789], ["N", 0.6667, 0.3333, 0.1789], ["N", 0.8333, 0.6667, 0.1789], ["N", 0.8333, 0.1667, 0.1789], ["Ga", 0.0, 0.5, 0.2204], ["Ga", 0.1667, 0.8333, 0.2204], ["Ga", 0.0, 0.0, 0.2204], ["Ga", 0.1667, 0.3333, 0.2204], ["Ga", 0.3333, 0.6667, 0.2204], ["Ga", 0.3333, 0.1667, 0.2204], ["Ga", 0.5, 0.5, 0.2204], ["Ga", 0.6667, 0.8333, 0.2204], ["Ga", 0.5, 0.0, 0.2204], ["Ga", 0.6667, 0.3333, 0.2204], ["Ga", 0.8333, 0.6667, 0.2204], ["Ga", 0.8333, 0.1667, 0.2204], ["N", 0.1667, 0.6667, 0.234], ["N", 0.3333, 1.0, 0.234], ["N", 0.1667, 0.1667, 0.234], ["N", 0.3333, 0.5, 0.234], ["N", 0.5, 0.8333, 0.234], ["N", 0.5, 0.3333, 0.234], ["N", 0.6667, 0.6667, 0.234], ["N", 0.8333, 1.0, 0.234], ["N", 0.6667, 0.1667, 0.234], ["N", 0.8333, 0.5, 0.234], ["N", 0.0, 0.8333, 0.234], ["N", 1.0, 0.3333, 0.234], ["H", 0.3333, 1.0, 0.2556], ["H", 0.1667, 0.1667, 0.2556], ["H", 0.3333, 0.5, 0.2556], ["H", 0.5, 0.8333, 0.2556], ["H", 0.6667, 0.6667, 0.2556], ["H", 0.6667, 0.1667, 0.2556], ["H", 0.8333, 0.5, 0.2556], ["H", 0.0, 0.8333, 0.2556], ["H", 1.0, 0.3333, 0.2556], ["Hf", 0.4004, 0.4952, 0.7146], ["Sn", 0.5188, 0.2943, 0.7576], ["O", 0.667, 0.2634, 0.8456], ["N", 0.0775, 0.9522, 0.7562], ["O", 0.4868, 0.4807, 0.6346], ["O", 0.8483, 0.7772, 0.8928], ["O", 0.5106, 0.5008, 0.9617], ["O", 0.6699, 0.2866, 0.7364], ["O", 0.2012, 0.3524, 0.9615], ["O", 0.3635, 0.1861, 0.8432], ["N", 0.708, 0.3525, 0.9571], ["Sn", 0.742, 0.7428, 0.9315], ["O", 0.3211, 0.6541, 0.9613], ["Sn", 0.1312, 0.3623, 0.7793], ["N", 0.0575, 0.5002, 0.6807], ["O", 0.012, 0.3277, 0.905], ["Sn", 0.8529, 0.5911, 0.884], ["O", 0.0225, 0.4807, 0.6298], ["O", 0.6383, 0.9258, 0.6854], ["O", 0.3653, 0.3563, 0.913], ["O", 0.491, 0.1056, 0.6866], ["O", 0.5595, 0.5275, 0.8486], ["Hf", 0.8555, 0.2841, 0.8321], ["O", 0.31, 0.1518, 0.6366], ["O", 0.3708, 0.6528, 0.8628], ["Sn", 0.5562, 0.6707, 0.8723], ["O", 0.06, 0.0717, 0.8707], ["Hf", 0.3467, 0.4987, 0.9391], ["Sn", 0.2089, 0.4937, 0.6547], ["N", 0.5585, 0.3584, 0.8003], ["Sn", 0.6389, 0.1312, 0.7116], ["Sn", 0.654, 0.5083, 0.6547], ["Sn", 0.7542, 0.5248, 0.797], ["O", 0.1856, 0.023, 0.6855], ["O", 0.7853, 0.4827, 0.6832], ["Sn", 0.4962, 0.1392, 0.8182], ["O", 0.7863, 0.9299, 0.7911], ["O", 0.2458, 0.5685, 0.9118], ["Hf", 0.1529, 0.4436, 0.8782], ["Sn", 0.3424, 0.9905, 0.9399], ["N", 0.0612, 0.4714, 0.71], ["N", 0.5003, 0.9875, 0.9596], ["O", 0.9159, 0.7034, 0.8081], ["O", 0.7176, 0.5328, 0.7549], ["O", 0.7352, 0.1808, 0.9135], ["O", 0.8325, 0.1848, 0.6345], ["Hf", 0.6191, 0.1233, 0.8789], ["O", 0.9639, 0.2337, 0.8052], ["O", 0.8589, 0.7317, 0.9614], ["N", 0.9772, 0.0871, 0.6899], ["O", 0.9701, 0.5533, 0.9155], ["Sn", 0.6685, 0.846, 0.724], ["N", 0.4219, 0.0976, 0.7767], ["Hf", 0.3256, 0.9943, 0.6594], ["O", 0.1796, 0.8566, 0.6343], ["Sn", 0.7845, 0.6048, 0.7156], ["Sn", 0.0226, 0.9418, 0.7145], ["O", 0.6907, 0.3541, 0.6354], ["O", 0.3366, 0.6582, 0.6299], ["O", 0.0332, 0.4465, 0.8467], ["Sn", 0.0196, 0.2681, 0.711], ["O", 0.9853, 0.0325, 0.6355], ["O", 0.535, 0.9323, 0.8991], ["O", 0.2576, 0.4817, 0.7463], ["Sn", 0.1565, 0.6559, 0.9378], ["O", 0.371, 0.1732, 0.9589], ["O", 0.8122, 0.6639, 0.6352], ["N", 0.4994, 0.6789, 0.7372], ["O", 0.3132, 0.8191, 0.6802], ["N", 0.002, 0.2136, 0.7515], ["N", 0.7025, 0.8387, 0.8504], ["N", 0.8149, 0.8026, 0.7112], ["O", 0.2548, 0.8235, 0.9104], ["O", 0.2889, 0.3646, 0.7975], ["O", 0.69, 0.1138, 0.8037], ["O", 0.4728, 0.9652, 0.635], ["Hf", 0.1564, 0.1639, 0.66], ["O", 0.174, 0.556, 0.792], ["Hf", 0.6653, 0.0011, 0.9379], ["O", 0.8011, 0.1266, 0.8612], ["O", 0.8316, 0.1668, 0.9612], ["Hf", 0.077, 0.6344, 0.8186], ["Hf", 0.4732, 0.8059, 0.658], ["O", 0.6665, 0.838, 0.961], ["Sn", 0.2566, 0.1875, 0.8846], ["N", 0.4027, 0.108, 0.899], ["Hf", 0.4001, 0.3715, 0.8292], ["Sn", 0.6194, 0.9138, 0.8217], ["Sn", 0.8603, 0.9698, 0.877], ["Hf", 0.8175, 0.0294, 0.6584], ["O", 0.0286, 0.492, 0.9638], ["N", 0.6763, 0.0183, 0.7405], ["O", 0.8221, 0.2193, 0.6875], ["Sn", 0.8182, 0.107, 0.7724], ["O", 0.2149, 0.3415, 0.6876], ["O", 0.0105, 0.7316, 0.7113], ["O", 0.3766, 0.6166, 0.6814], ["N", 0.521, 0.2202, 0.9034], ["O", 0.4791, 0.7766, 0.7964], ["O", 0.7999, 0.9507, 0.9167], ["Sn", 0.242, 0.9289, 0.7658], ["Hf", 0.5573, 0.3699, 0.9369], ["Sn", 0.9811, 0.9278, 0.8002], ["O", 0.1726, 0.3241, 0.6326], ["O", 0.6623, 0.8596, 0.6351], ["Sn", 0.3488, 0.8202, 0.8732], ["O", 0.1763, 0.827, 0.9615], ["N", 0.4859, 0.9754, 0.8442], ["Sn", 0.8634, 0.3799, 0.6577], ["O", 0.2563, 0.3504, 0.8612], ["O", 0.4053, 0.3365, 0.7332], ["O", 0.1974, 0.8119, 0.7992], ["O", 0.5909, 0.5381, 0.694], ["O", 0.1608, 0.7179, 0.8554], ["Hf", 0.8809, 0.3466, 0.9359], ["O", 0.8814, 0.4498, 0.8053], ["Hf", 0.3557, 0.6792, 0.7652], ["O", 0.5446, 0.6662, 0.914], ["O", 0.6934, 0.5339, 0.9144], ["O", 0.2724, 0.7812, 0.7428], ["Hf", 0.1588, 0.6874, 0.7061]]}, "structure_after_r2scan": {"lattice_angstrom": [[9.567, 5.524, 0.0], [-9.567, 5.524, 0.0], [0.0, 0.0, 47.138]], "sites_fractional": [["Ga", 0.9991, 0.4995, 0.5924], ["Ga", 0.1623, 0.8327, 0.5964], ["Ga", 0.9937, 0.9986, 0.5961], ["Ga", 0.1626, 0.3294, 0.5929], ["Ga", 0.3284, 0.664, 0.5911], ["Ga", 0.3291, 0.1641, 0.5965], ["Ga", 0.4951, 0.4974, 0.5959], ["Ga", 0.6624, 0.8322, 0.5954], ["Ga", 0.4935, 0.9946, 0.5957], ["Ga", 0.6659, 0.3331, 0.5955], ["Ga", 0.828, 0.6656, 0.5971], ["Ga", 0.8314, 0.1688, 0.5948], ["N", 0.1635, 0.6688, 0.5804], ["N", 0.3312, 0.0004, 0.5819], ["N", 0.1631, 0.1619, 0.5818], ["N", 0.33, 0.4956, 0.5806], ["N", 0.4977, 0.8325, 0.5809], ["N", 0.4971, 0.3299, 0.5826], ["N", 0.6614, 0.6658, 0.5821], ["N", 0.8289, 1.0, 0.582], ["N", 0.6615, 0.164, 0.5826], ["N", 0.8305, 0.5003, 0.5816], ["N", 0.994, 0.8326, 0.5828], ["N", 0.9971, 0.3297, 0.58], ["Ga", 0.166, 0.6678, 0.5395], ["Ga", 0.3331, 0.0002, 0.5406], ["Ga", 0.1664, 0.1653, 0.5403], ["Ga", 0.3336, 0.4991, 0.5395], ["Ga", 0.5008, 0.8343, 0.5398], ["Ga", 0.4994, 0.3325, 0.5408], ["Ga", 0.6662, 0.6667, 0.5407], ["Ga", 0.833, 1.0, 0.5404], ["Ga", 0.6657, 0.1663, 0.5406], ["Ga", 0.8325, 0.5006, 0.5402], ["Ga", 0.999, 0.833, 0.541], ["Ga", 0.9996, 0.3325, 0.5393], ["N", 0.0, 0.5, 0.5265], ["N", 0.1667, 0.8333, 0.5265], ["N", 0.0, 0.0, 0.5265], ["N", 0.1667, 0.3333, 0.5265], ["N", 0.3333, 0.6667, 0.5265], ["N", 0.3333, 0.1667, 0.5265], ["N", 0.5, 0.5, 0.5265], ["N", 0.6667, 0.8333, 0.5265], ["N", 0.5, 0.0, 0.5265], ["N", 0.6667, 0.3333, 0.5265], ["N", 0.8333, 0.6667, 0.5265], ["N", 0.8333, 0.1667, 0.5265], ["Ga", 0.0, 0.5, 0.485], ["Ga", 0.1667, 0.8333, 0.485], ["Ga", 0.0, 0.0, 0.485], ["Ga", 0.1667, 0.3333, 0.485], ["Ga", 0.3333, 0.6667, 0.485], ["Ga", 0.3333, 0.1667, 0.485], ["Ga", 0.5, 0.5, 0.485], ["Ga", 0.6667, 0.8333, 0.485], ["Ga", 0.5, 0.0, 0.485], ["Ga", 0.6667, 0.3333, 0.485], ["Ga", 0.8333, 0.6667, 0.485], ["Ga", 0.8333, 0.1667, 0.485], ["N", 0.1667, 0.6667, 0.4714], ["N", 0.3333, 1.0, 0.4714], ["N", 0.1667, 0.1667, 0.4714], ["N", 0.3333, 0.5, 0.4714], ["N", 0.5, 0.8333, 0.4714], ["N", 0.5, 0.3333, 0.4714], ["N", 0.6667, 0.6667, 0.4714], ["N", 0.8333, 1.0, 0.4714], ["N", 0.6667, 0.1667, 0.4714], ["N", 0.8333, 0.5, 0.4714], ["N", 0.0, 0.8333, 0.4714], ["N", 1.0, 0.3333, 0.4714], ["Ga", 0.1667, 0.6667, 0.4299], ["Ga", 0.3333, 1.0, 0.4299], ["Ga", 0.1667, 0.1667, 0.4299], ["Ga", 0.3333, 0.5, 0.4299], ["Ga", 0.5, 0.8333, 0.4299], ["Ga", 0.5, 0.3333, 0.4299], ["Ga", 0.6667, 0.6667, 0.4299], ["Ga", 0.8333, 1.0, 0.4299], ["Ga", 0.6667, 0.1667, 0.4299], ["Ga", 0.8333, 0.5, 0.4299], ["Ga", 0.0, 0.8333, 0.4299], ["Ga", 1.0, 0.3333, 0.4299], ["N", 0.0, 0.5, 0.4163], ["N", 0.1667, 0.8333, 0.4163], ["N", 0.0, 0.0, 0.4163], ["N", 0.1667, 0.3333, 0.4163], ["N", 0.3333, 0.6667, 0.4163], ["N", 0.3333, 0.1667, 0.4163], ["N", 0.5, 0.5, 0.4163], ["N", 0.6667, 0.8333, 0.4163], ["N", 0.5, 0.0, 0.4163], ["N", 0.6667, 0.3333, 0.4163], ["N", 0.8333, 0.6667, 0.4163], ["N", 0.8333, 0.1667, 0.4163], ["Ga", 0.0, 0.5, 0.3748], ["Ga", 0.1667, 0.8333, 0.3748], ["Ga", 0.0, 0.0, 0.3748], ["Ga", 0.1667, 0.3333, 0.3748], ["Ga", 0.3333, 0.6667, 0.3748], ["Ga", 0.3333, 0.1667, 0.3748], ["Ga", 0.5, 0.5, 0.3748], ["Ga", 0.6667, 0.8333, 0.3748], ["Ga", 0.5, 0.0, 0.3748], ["Ga", 0.6667, 0.3333, 0.3748], ["Ga", 0.8333, 0.6667, 0.3748], ["Ga", 0.8333, 0.1667, 0.3748], ["N", 0.1667, 0.6667, 0.3613], ["N", 0.3333, 1.0, 0.3613], ["N", 0.1667, 0.1667, 0.3613], ["N", 0.3333, 0.5, 0.3613], ["N", 0.5, 0.8333, 0.3613], ["N", 0.5, 0.3333, 0.3613], ["N", 0.6667, 0.6667, 0.3613], ["N", 0.8333, 1.0, 0.3613], ["N", 0.6667, 0.1667, 0.3613], ["N", 0.8333, 0.5, 0.3613], ["N", 0.0, 0.8333, 0.3613], ["N", 1.0, 0.3333, 0.3613], ["H", 0.3333, 1.0, 0.3396], ["H", 0.1667, 0.1667, 0.3396], ["H", 0.3333, 0.5, 0.3396], ["H", 0.5, 0.8333, 0.3396], ["H", 0.6667, 0.6667, 0.3396], ["H", 0.6667, 0.1667, 0.3396], ["H", 0.8333, 0.5, 0.3396], ["H", 0.0, 0.8333, 0.3396], ["H", 1.0, 0.3333, 0.3396], ["Ga", 0.0046, 0.5012, 0.002], ["Ga", 0.1705, 0.834, 0.0011], ["Ga", 0.0029, 0.0002, 0.0061], ["Ga", 0.172, 0.3387, 0.9988], ["Ga", 0.3362, 0.6706, 0.0002], ["Ga", 0.342, 0.1706, 0.998], ["Ga", 0.5047, 0.5024, 0.0022], ["Ga", 0.6668, 0.8312, 0.9999], ["Ga", 0.5046, 0.0016, 0.999], ["Ga", 0.6765, 0.3356, 0.9961], ["Ga", 0.8362, 0.6718, 0.9982], ["Ga", 0.836, 0.1689, 0.0], ["N", 0.1698, 0.6691, 0.0146], ["N", 0.3364, 0.0026, 0.0132], ["N", 0.1724, 0.1689, 0.0123], ["N", 0.3377, 0.5038, 0.0142], ["N", 0.5036, 0.8349, 0.014], ["N", 0.5069, 0.3345, 0.0128], ["N", 0.6716, 0.6695, 0.0141], ["N", 0.8356, 0.0007, 0.0135], ["N", 0.6703, 0.1691, 0.0135], ["N", 0.8379, 0.5058, 0.0128], ["N", 0.0046, 0.8346, 0.0142], ["N", 0.0037, 0.3322, 0.014], ["Ga", 0.1674, 0.6669, 0.0555], ["Ga", 0.3344, 0.0009, 0.0545], ["Ga", 0.1697, 0.169, 0.0549], ["Ga", 0.3339, 0.501, 0.0551], ["Ga", 0.5001, 0.8337, 0.0549], ["Ga", 0.5018, 0.3331, 0.0543], ["Ga", 0.6676, 0.6673, 0.0551], ["Ga", 0.8319, 0.0002, 0.0555], ["Ga", 0.6666, 0.1675, 0.0544], ["Ga", 0.8328, 0.5003, 0.0542], ["Ga", 0.0002, 0.8315, 0.0557], ["Ga", 0.0005, 0.3328, 0.055], ["N", 0.0, 0.5, 0.0687], ["N", 0.1667, 0.8333, 0.0687], ["N", 0.0, 0.0, 0.0687], ["N", 0.1667, 0.3333, 0.0687], ["N", 0.3333, 0.6667, 0.0687], ["N", 0.3333, 0.1667, 0.0687], ["N", 0.5, 0.5, 0.0687], ["N", 0.6667, 0.8333, 0.0687], ["N", 0.5, 0.0, 0.0687], ["N", 0.6667, 0.3333, 0.0687], ["N", 0.8333, 0.6667, 0.0687], ["N", 0.8333, 0.1667, 0.0687], ["Ga", 0.0, 0.5, 0.1102], ["Ga", 0.1667, 0.8333, 0.1102], ["Ga", 0.0, 0.0, 0.1102], ["Ga", 0.1667, 0.3333, 0.1102], ["Ga", 0.3333, 0.6667, 0.1102], ["Ga", 0.3333, 0.1667, 0.1102], ["Ga", 0.5, 0.5, 0.1102], ["Ga", 0.6667, 0.8333, 0.1102], ["Ga", 0.5, 0.0, 0.1102], ["Ga", 0.6667, 0.3333, 0.1102], ["Ga", 0.8333, 0.6667, 0.1102], ["Ga", 0.8333, 0.1667, 0.1102], ["N", 0.1667, 0.6667, 0.1238], ["N", 0.3333, 1.0, 0.1238], ["N", 0.1667, 0.1667, 0.1238], ["N", 0.3333, 0.5, 0.1238], ["N", 0.5, 0.8333, 0.1238], ["N", 0.5, 0.3333, 0.1238], ["N", 0.6667, 0.6667, 0.1238], ["N", 0.8333, 1.0, 0.1238], ["N", 0.6667, 0.1667, 0.1238], ["N", 0.8333, 0.5, 0.1238], ["N", 0.0, 0.8333, 0.1238], ["N", 1.0, 0.3333, 0.1238], ["Ga", 0.1667, 0.6667, 0.1653], ["Ga", 0.3333, 1.0, 0.1653], ["Ga", 0.1667, 0.1667, 0.1653], ["Ga", 0.3333, 0.5, 0.1653], ["Ga", 0.5, 0.8333, 0.1653], ["Ga", 0.5, 0.3333, 0.1653], ["Ga", 0.6667, 0.6667, 0.1653], ["Ga", 0.8333, 1.0, 0.1653], ["Ga", 0.6667, 0.1667, 0.1653], ["Ga", 0.8333, 0.5, 0.1653], ["Ga", 0.0, 0.8333, 0.1653], ["Ga", 1.0, 0.3333, 0.1653], ["N", 0.0, 0.5, 0.1789], ["N", 0.1667, 0.8333, 0.1789], ["N", 0.0, 0.0, 0.1789], ["N", 0.1667, 0.3333, 0.1789], ["N", 0.3333, 0.6667, 0.1789], ["N", 0.3333, 0.1667, 0.1789], ["N", 0.5, 0.5, 0.1789], ["N", 0.6667, 0.8333, 0.1789], ["N", 0.5, 0.0, 0.1789], ["N", 0.6667, 0.3333, 0.1789], ["N", 0.8333, 0.6667, 0.1789], ["N", 0.8333, 0.1667, 0.1789], ["Ga", 0.0, 0.5, 0.2204], ["Ga", 0.1667, 0.8333, 0.2204], ["Ga", 0.0, 0.0, 0.2204], ["Ga", 0.1667, 0.3333, 0.2204], ["Ga", 0.3333, 0.6667, 0.2204], ["Ga", 0.3333, 0.1667, 0.2204], ["Ga", 0.5, 0.5, 0.2204], ["Ga", 0.6667, 0.8333, 0.2204], ["Ga", 0.5, 0.0, 0.2204], ["Ga", 0.6667, 0.3333, 0.2204], ["Ga", 0.8333, 0.6667, 0.2204], ["Ga", 0.8333, 0.1667, 0.2204], ["N", 0.1667, 0.6667, 0.234], ["N", 0.3333, 1.0, 0.234], ["N", 0.1667, 0.1667, 0.234], ["N", 0.3333, 0.5, 0.234], ["N", 0.5, 0.8333, 0.234], ["N", 0.5, 0.3333, 0.234], ["N", 0.6667, 0.6667, 0.234], ["N", 0.8333, 1.0, 0.234], ["N", 0.6667, 0.1667, 0.234], ["N", 0.8333, 0.5, 0.234], ["N", 0.0, 0.8333, 0.234], ["N", 1.0, 0.3333, 0.234], ["H", 0.3333, 1.0, 0.2556], ["H", 0.1667, 0.1667, 0.2556], ["H", 0.3333, 0.5, 0.2556], ["H", 0.5, 0.8333, 0.2556], ["H", 0.6667, 0.6667, 0.2556], ["H", 0.6667, 0.1667, 0.2556], ["H", 0.8333, 0.5, 0.2556], ["H", 0.0, 0.8333, 0.2556], ["H", 1.0, 0.3333, 0.2556], ["Hf", 0.3905, 0.4894, 0.7153], ["Sn", 0.5001, 0.279, 0.7588], ["O", 0.6681, 0.2501, 0.8438], ["N", 0.0705, 0.9368, 0.7568], ["O", 0.4851, 0.479, 0.6346], ["O", 0.8673, 0.783, 0.8939], ["O", 0.5155, 0.5093, 0.9628], ["O", 0.6559, 0.2827, 0.7367], ["O", 0.2054, 0.3563, 0.9614], ["O", 0.3605, 0.1582, 0.8419], ["N", 0.7031, 0.3528, 0.9565], ["Sn", 0.7503, 0.7481, 0.9313], ["O", 0.3197, 0.6616, 0.9614], ["Sn", 0.1359, 0.3365, 0.7799], ["N", 0.049, 0.4881, 0.6809], ["O", 0.0089, 0.32, 0.9052], ["Sn", 0.8556, 0.5927, 0.8839], ["O", 0.0147, 0.4794, 0.6301], ["O", 0.6302, 0.9164, 0.6856], ["O", 0.3843, 0.3878, 0.9128], ["O", 0.4821, 0.0929, 0.6875], ["O", 0.5495, 0.5002, 0.8503], ["Hf", 0.856, 0.267, 0.8318], ["O", 0.3049, 0.1483, 0.6368], ["O", 0.3639, 0.6352, 0.8632], ["Sn", 0.5439, 0.6425, 0.8733], ["O", 0.027, 0.0539, 0.8578], ["Hf", 0.3523, 0.5062, 0.9393], ["Sn", 0.2019, 0.4887, 0.655], ["N", 0.5589, 0.3448, 0.8003], ["Sn", 0.6321, 0.1272, 0.7131], ["Sn", 0.6499, 0.5053, 0.6553], ["Sn", 0.7567, 0.5052, 0.796], ["O", 0.176, 0.015, 0.6853], ["O", 0.7787, 0.4772, 0.6836], ["Sn", 0.4957, 0.1233, 0.8172], ["O", 0.7864, 0.9113, 0.7906], ["O", 0.2414, 0.5679, 0.9116], ["Hf", 0.1525, 0.4332, 0.8789], ["Sn", 0.3446, 0.9915, 0.9407], ["N", 0.0571, 0.4657, 0.7109], ["N", 0.5045, 0.9886, 0.9596], ["O", 0.922, 0.6833, 0.8082], ["O", 0.724, 0.5368, 0.7555], ["O", 0.73, 0.1795, 0.9127], ["O", 0.8277, 0.1824, 0.6348], ["Hf", 0.6172, 0.116, 0.8777], ["O", 0.9633, 0.2142, 0.805], ["O", 0.8631, 0.736, 0.9618], ["N", 0.97, 0.083, 0.6898], ["O", 0.9693, 0.5533, 0.9151], ["Sn", 0.654, 0.8357, 0.7248], ["N", 0.4152, 0.0792, 0.7761], ["Hf", 0.3183, 0.9888, 0.6596], ["O", 0.1725, 0.8531, 0.6341], ["Sn", 0.7777, 0.6011, 0.7161], ["Sn", 0.0144, 0.9365, 0.7152], ["O", 0.6852, 0.3508, 0.6356], ["O", 0.331, 0.652, 0.6299], ["O", 0.0283, 0.4325, 0.8477], ["Sn", 0.0141, 0.2633, 0.7117], ["O", 0.9786, 0.0305, 0.6354], ["O", 0.5392, 0.9226, 0.8984], ["O", 0.2513, 0.4697, 0.748], ["Sn", 0.155, 0.6562, 0.9376], ["O", 0.3688, 0.1739, 0.9586], ["O", 0.8062, 0.6608, 0.6354], ["N", 0.4804, 0.6735, 0.7374], ["O", 0.302, 0.8099, 0.6789], ["N", 0.0024, 0.1948, 0.7512], ["N", 0.6865, 0.81, 0.8505], ["N", 0.8061, 0.7985, 0.7125], ["O", 0.2574, 0.825, 0.9103], ["O", 0.2873, 0.3212, 0.7963], ["O", 0.6879, 0.0943, 0.8034], ["O", 0.4665, 0.9614, 0.635], ["Hf", 0.1496, 0.1591, 0.6603], ["O", 0.1746, 0.5234, 0.7956], ["Hf", 0.665, 0.9974, 0.9368], ["O", 0.7913, 0.1061, 0.8603], ["O", 0.8301, 0.1675, 0.9608], ["Hf", 0.0768, 0.6123, 0.8192], ["Hf", 0.4659, 0.8009, 0.6584], ["O", 0.6725, 0.8421, 0.961], ["Sn", 0.2012, 0.1393, 0.8827], ["N", 0.4409, 0.1041, 0.9021], ["Hf", 0.3892, 0.342, 0.8312], ["Sn", 0.6113, 0.8949, 0.8224], ["Sn", 0.8455, 0.9512, 0.8751], ["Hf", 0.8096, 0.0258, 0.6591], ["O", 0.0243, 0.4914, 0.9634], ["N", 0.6798, 0.0171, 0.7405], ["O", 0.8104, 0.2116, 0.6877], ["Sn", 0.8192, 0.0904, 0.7728], ["O", 0.2094, 0.3347, 0.6877], ["O", 0.0, 0.7239, 0.7106], ["O", 0.3705, 0.6101, 0.681], ["N", 0.5279, 0.2279, 0.9032], ["O", 0.4777, 0.7596, 0.7959], ["O", 0.8083, 0.9536, 0.9162], ["Sn", 0.2337, 0.911, 0.7661], ["Hf", 0.5534, 0.3792, 0.9368], ["Sn", 0.9741, 0.9095, 0.8011], ["O", 0.1681, 0.3208, 0.6326], ["O", 0.6565, 0.8581, 0.6348], ["Sn", 0.3506, 0.8081, 0.8741], ["O", 0.1754, 0.8286, 0.9613], ["N", 0.4819, 0.9599, 0.8438], ["Sn", 0.857, 0.3746, 0.6583], ["O", 0.2433, 0.3282, 0.8609], ["O", 0.397, 0.329, 0.733], ["O", 0.2135, 0.7686, 0.7939], ["O", 0.5848, 0.5351, 0.6945], ["O", 0.165, 0.713, 0.8542], ["Hf", 0.8761, 0.3437, 0.9358], ["O", 0.8833, 0.4288, 0.8037], ["Hf", 0.334, 0.6685, 0.7678], ["O", 0.5535, 0.6785, 0.9145], ["O", 0.6953, 0.5397, 0.9138], ["O", 0.2659, 0.7741, 0.7404], ["Hf", 0.1483, 0.6791, 0.7054]]}, "definitions": "The barrier for holes is the channel's valence edge less the insulator's, and that for electrons is the insulator's conduction edge less the channel's. By our own rule, the glass's valence edge passes over one filled level for every 20 anions, which in oxides usually puts it 0.2 to 0.7 eV under the highest, and with nitrogen can put it further. Its conduction edge passes over up to as many empty levels that are spread over fewer than ten atoms.", "notes_on_the_results": {"known_limit": "Against 12 measured cases on GaN and SiC, ten of this method's conduction edges were within about 0.8 eV, as often high as low. MgO's was about 3 eV too low, and that of an oxide of Al and Ti 1.5 eV too high. So a change in the barrier for electrons between insulators was no better than predicting none. "}, "run_times": ["r²SCAN and HSE06 on the channel's crystal (4 atoms): 11 s on 16 vCPUs (Intel Xeon).", "melt, quench and vibrations of the glass with PET-MAD, 6 runs (107 atoms): 2,401 to 2,571 s each on 4 vCPUs (AMD EPYC).", "r²SCAN relaxation of the glass in the DFT code, 6 runs (107 atoms): 187 to 703 s each on 16 vCPUs (Intel Xeon).", "levels of the glass in the DFT code, once with HSE06 and twice with dielectric-dependent PBE0, 6 runs (107 atoms): 375 to 945 s each on 16 vCPUs (AMD EPYC, Intel Xeon).", "melt and quench of the insulator on the channel with PET-MAD, 10 runs (289 atoms): 753 to 5,205 s each on 16 vCPUs (AMD EPYC, Intel Xeon).", "r²SCAN relaxation of the stack in the DFT code, 10 runs (379 atoms): 431 to 2,331 s each on 16 vCPUs (AMD EPYC, Intel Xeon)."]}